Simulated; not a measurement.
{"formula": "Sr2Ti6O11N2", "space_group": "Cm", "property": "Bader charges", "method": {"name": "r²SCAN, with Bader's analysis of the density", "program": "our DFT code", "known_error": "In our tests on over 100 crystals, our DFT code's and VASP's mean charges of an element differed by 0.01 e in the median, and by about 0.3 e at most, in perchlorates, where our DFT code's match a calculation with all the electrons."}, "notes": ["Sites are numbered by element in the order of the structure's list, and are given only where an element's atoms differ by 0.05 e or more.", "A Bader charge is not an oxidation state: in a salt it's usually smaller, and in an alloy it also counts how the atoms share the space.", "Our own script averages the atoms' charges, and gives any maximum of the density on a bond between two like atoms of a non-metal or metalloid to those atoms.", "The remaining notes are on the crystal's structure and ground state.", "The gap in r²SCAN is typically 20 to 30% too narrow, by our tests."], "values": {"mean_charges_e": {"Sr": 1.67, "Ti": 2.25, "O": -1.26, "N": -1.48}, "charges_of_unlike_sites_e": {"Ti1": 2.22, "Ti2": 2.29, "Ti3": 2.23, "Ti4": 2.15, "Ti5": 2.31, "Ti6": 2.31, "O1": -1.29, "O2": -1.3, "O3": -1.25, "O4": -1.24, "O5": -1.27, "O6": -1.26, "O7": -1.22, "O8": -1.21, "O9": -1.3, "O10": -1.3, "O11": -1.26}, "mean_basin_volumes_Å3": {"Sr": 17.7, "Ti": 7.1, "O": 13.9, "N": 14.7}}, "structure": {"cell": {"a": 15.09, "b": 3.804, "c": 9.232, "beta": 97.84}, "sites": [["Sr", "2a", 0, 0, 0], ["Sr", "2a", 0.0973, 0, 0.5472], ["Ti", "2a", 0.306, 0, 0.9872], ["Ti", "2a", 0.3886, 0, 0.3228], ["Ti", "2a", 0.4341, 0, 0.6767], ["Ti", "2a", 0.6653, 0, 0.8557], ["Ti", "2a", 0.7186, 0, 0.2009], ["Ti", "2a", 0.7861, 0, 0.5291], ["O", "2a", 0.254, 0, 0.1914], ["O", "2a", 0.3078, 0, 0.5144], ["O", "2a", 0.3906, 0, 0.8605], ["O", "2a", 0.4324, 0, 0.154], ["O", "2a", 0.4827, 0, 0.468], ["O", "2a", 0.6211, 0, 0.0627], ["O", "2a", 0.6782, 0, 0.3776], ["O", "2a", 0.7126, 0, 0.6633], ["O", "2a", 0.7978, 0, 0.0189], ["O", "2a", 0.8502, 0, 0.3335], ["O", "2a", 0.9074, 0, 0.645], ["N", "2a", 0.1949, 0, 0.8733], ["N", "2a", 0.5496, 0, 0.7603]], "relaxed_in": "r²SCAN", "starting_structure": "a calculated one from the Materials Project"}, "ground_state": {"method": "r²SCAN", "program": "our DFT code", "energy_above_hull_meV_per_atom": 41, "magnetic_order": "none"}, "run_times": {"this_property": ["Our DFT code, r²SCAN single point with Bader charges (21 atoms, 150 k-points): 23 s on 16 vCPUs (AMD EPYC)."]}}